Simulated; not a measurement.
{"formula": "Ca3SnSi2O9", "space_group": "P2_1/c", "property": "orbital make-up of the electronic states", "method": {"name": "r²SCAN, with Löwdin's projections of the states", "program": "our DFT code", "known_error": "In our tests on 61 crystals, our DFT code and VASP agreed within 0.05 eV on a centre and 1 point on a share nine times in ten, but another choice of orbitals often changes a share by 10 to 60% of itself, and typically moves a centre by 0.1 eV, or by 0.3 for an early metal's d and 0.7 for a metal's p."}, "notes": ["Our DFT code projects the states on free atoms' orbitals, made orthogonal by Löwdin's method, and our own script averages over energy, so counts and shares are approximate.", "A shell's centre is the mean energy of the middle 80% of its filled states, over all its element's atoms, and its marks are the means around their 10% and 90% points. Its count includes its share of the bonds, so a formally empty shell has one too.", "What a shell has below the lowest energy that is counted, as in the 2s bands of N, O and F, is left out, so its count can be short.", "Energies are from the valence-band top, and states are counted down to −12 eV, or −17 for Sn 5s. A shell may have gaps between its marks, so its centre is a mean and needn't be a level. Weight in a distant band can pull a mark far out, and the centre too.", "The shares of the highest filled and the lowest empty state are means over any states that are degenerate with them. Those within 0.3 eV can differ, since a flatter band nearby can outweigh that state.", "The empty d shell of Ca is projected on for the shares, and not for the counts.", "The d shell of Ca is wide enough to take in part of the neighbours' states, so its weight in the filled states can be too high.", "These states are calculated without spin–orbit coupling, which would split Sn 5p.", "The remaining notes are on the crystal's structure and ground state.", "The gap in r²SCAN is typically 20 to 30% too narrow, by our tests."], "caution": "Some of these results are doubtful; see the notes after them.", "structure": {"cell": {"a": 7.339, "b": 10.062, "c": 10.42, "beta": 91.22}, "sites": [["Ca", "4e", 0.1187, 0.1645, 0.0831], ["Ca", "4e", 0.3636, 0.08, 0.3899], ["Ca", "4e", 0.3722, 0.6944, 0.4035], ["Sn", "4e", 0.1193, 0.5591, 0.1174], ["Si", "4e", 0.1678, 0.6247, 0.685], ["Si", "4e", 0.4004, 0.137, 0.8043], ["O", "4e", 0.0846, 0.0025, 0.2596], ["O", "4e", 0.0899, 0.1168, 0.5093], ["O", "4e", 0.103, 0.7312, 0.2379], ["O", "4e", 0.1458, 0.6058, 0.5333], ["O", "4e", 0.3025, 0.5006, 0.2618], ["O", "4e", 0.3393, 0.6097, 0.0173], ["O", "4e", 0.3539, 0.2322, 0.2199], ["O", "4e", 0.3803, 0.169, 0.9542], ["O", "4e", 0.3836, 0.6078, 0.7316]], "relaxed_in": "r²SCAN", "starting_structure": "a calculated one from the Materials Project"}, "values": {"filled_shells": {"Sn 5s": {"electrons_per_atom": 0.7, "centre_eV": -6.18, "lower_mark_eV": -10.1, "upper_mark_eV": -3.8}, "Sn 5p": {"electrons_per_atom": 0.9, "centre_eV": -3.57, "lower_mark_eV": -5.5, "upper_mark_eV": -1.7}, "Si 3p": {"electrons_per_atom": 0.9, "centre_eV": -3.96, "lower_mark_eV": -6.5, "upper_mark_eV": -2.0}, "O 2p": {"electrons_per_atom": 5.2, "centre_eV": -2.13, "lower_mark_eV": -5.1, "upper_mark_eV": -0.5}}, "shares_within_0.3_eV_of_the_valence_band_top_percent": {"O 2p": 94, "Ca 3d": 3, "the rest": 2}, "shares_within_0.3_eV_of_the_conduction_band_bottom_percent": {"Sn 5s": 25, "O 2p": 16, "Ca 3d": 4, "Si 3p": 1, "the rest": 54}, "shares_of_the_highest_filled_state_percent": {"O 2p": 95, "Ca 3d": 3, "the rest": 2}, "shares_of_the_lowest_empty_state_percent": {"Sn 5s": 23, "O 2p": 13, "Ca 3d": 3, "Si 3p": 1, "the rest": 61}}, "ground_state": {"method": "r²SCAN", "program": "our DFT code", "energy_above_hull_meV_per_atom": 0, "magnetic_order": "none"}, "notes_on_the_results": {"notes": ["The rest of the states lies in shells that aren't named, such as most elements' outer s, or in no orbital, as between the atoms. At the conduction-band bottom it is so large that the named shells are a poor description. Most metals' empty p shells aren't projected on, so their neighbours' counts and shares take in part of that weight."]}, "run_times": {"this_property": ["Our DFT code, r²SCAN single point with density of states, 2 runs (60 atoms, 36 k-points, 288-point k-mesh for the density of states): 4.2 to 4.4 min each on 16 vCPUs (AMD EPYC).", "Of these, the runs added for the analysis of the shells (methods run: r²SCAN) used 66 vCPU-minutes.", "Of these, the runs added for the analysis of the band edges (methods run: r²SCAN) used 71 vCPU-minutes.", "A calculation may also rest on runs that weren't added for it."]}}